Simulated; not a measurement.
{"material": "amorphous SiO₂/largely crystalline HfO₂ with an oxide layer of 75% Dy and 25% Y", "family": "dipole layers between amorphous silica and largely crystalline hafnia", "design": {"dopant": "Y", "codopant": "Dy", "share": 75}, "added_cations_1e14_per_cm2": {"Dy": 5.44, "Y": 1.81}, "method": "Learned potentials made this structure. NEP89 quenched the two films, and PET-MAD relaxed them, and then, with every mass set to 25 u, melted the middle of the stack at 5000 K, held it at 3200 K for 4.5 ps, cooled it to 1400 K in 9 ps and then to 100 K, and relaxed it. r²SCAN in our DFT code at 500 eV (PAW, Γ point, dipole correction) then relaxed it for up to 12 steps, towards 0.12 eV/Å. Atoms tagged 0 stayed where the potentials put them, and those tagged 2 moved as one body. The undoped stacks' and crystalline oxides' values were calculated beforehand in our DFT code, with the same PAW files. A threshold shift is the vacuum step of a blank, which is the same stack with a layer of HfO₂, less this stack's. The learned potential is poor for open 4f shells, so it melted Y in place of Dy, and only the DFT relaxation tells the two apart. There Dy is trivalent, with its 4f electrons held in the core, so their levels are left out of the gap.", "check_against_measurements": "This method missed its check: for six elements, differences between mean shifts were 0.32 V off, where 0.25 was allowed and predicting no change gives 0.44. That supports a large change's direction, and not its size. The other quantities are unchecked. Measured with Dy alone, in other stacks: about −0.25 V from a 1 nm cap, of which an unknown share reached the interface (Van Elshocht et al., Journal of Vacuum Science and Technology B 27, 209, 2009). Measured with Y alone, in other stacks: −0.14 V for 0.1 nm of its oxide, and −0.22 V for 0.7 nm (Zheng et al., IEEE Transactions on Electron Devices, 2022).", "limits": "There is no silicon channel, gate metal or fixed charge, and the layer was put at the interface by hand. The potentials have no explicit long-range electrostatics. PET-MAD's energies favour large dipoles more than r²SCAN's do, so it probably exaggerates differences between layers. The slab's free faces can set its gap. The melt's height is fixed by an assumed volume for each oxide, which the added thickness mostly repeats.", "note": "This is one small glass. Its step scatters from glass to glass by 0.6 to 1.2 V, depending on the layer, so only the mean of many is a prediction. A state's shares are as our DFT code divides it among the atoms, and another division would give other shares.", "caution": "Some of these results are doubtful; see the notes after them.", "zero_of_the_shifts": "The blank only adds HfO₂ to HfO₂, which should shift nothing, yet its vacuum step lies 0.26 ± 0.05 V from that of the stack with no layer, for an unknown cause. So the zero of these shifts is unsure by about that much, and those from the blank were mostly more negative than the measured ones.", "threshold_shift_of_all_cells_V": {"mean": -0.321, "standard_error": 0.068, "cells": 128, "mean_from_the_stack_with_no_layer": -0.056}, "r2SCAN": {"vacuum_step_hafnia_less_silica_eV": -0.536, "slab_gap_eV": 3.845, "highest_filled_state_shares": {"O": 0.95, "Si": 0.02, "Hf": 0.01, "Dy": 0.02, "Y": 0.0}, "lowest_empty_state_shares": {"O": 0.62, "Si": 0.34, "Hf": 0.01, "Dy": 0.03, "Y": 0.0}, "threshold_shift_V": -1.108, "largest_force_left_eV_per_angstrom": 0.072, "dopants": {"Dy": {"effective_coordination_number": 5.04, "oxygen_bond_angstrom": 2.247, "share_of_its_oxygens_on_Si": 0.57, "share_of_its_oxygens_on_Hf": 0.5}, "Y": {"effective_coordination_number": 5.94, "oxygen_bond_angstrom": 2.306, "share_of_its_oxygens_on_Si": 0.5, "share_of_its_oxygens_on_Hf": 0.5}}, "Si_O_Si_bridges": 39, "oxygens_on_one_Si": 17, "O_O_bonds": 0}, "structure_from_the_learned_potentials": {"cell_angstrom": [10.5, 10.5, 29.0], "elements": "O Si Si O O Si Si O O Si O O Si O O O O O Si O O O O O O O O O Si O O Si O O O Si Si O O O Si O O O Si O O Si O O Si Si Si O Si O O O O Si O O Si Si Si O Si Si O O O O O O Hf O Hf Hf O O O O Hf Hf O Hf O O O O O O Hf Hf O O Hf Hf O O Hf O O Hf Hf O O O O Hf Hf O O Hf O O Hf O O O O O Hf O O Hf O Hf O Hf O O O O Hf O O O Hf O O O O Hf Dy O O O O Dy Dy O O O O Y Dy Dy O Dy O O O Y", "tags": "01110100000101101000111101010101000000001111011110100011100101011101100111221122212122111222121122112212222111121121112212121211122222121122112111111111111111111111", "positions_angstrom": [[0.079, 10.281, 7.586], [9.411, 6.278, 15.082], [7.481, 5.822, 10.379], [1.186, 3.666, 9.806], [1.404, 2.57, 7.382], [7.087, 3.501, 8.945], [5.028, 10.358, 6.95], [2.867, 2.865, 5.272], [10.083, 4.404, 7.606], [9.795, 4.608, 5.994], [2.537, 8.238, 8.354], [8.53, 2.992, 9.449], [1.362, 2.436, 5.76], [8.552, 9.482, 11.961], [3.666, 9.858, 10.673], [9.0, 10.304, 5.427], [8.093, 7.284, 10.352], [5.268, 10.115, 8.529], [1.043, 3.939, 8.182], [8.203, 4.44, 5.643], [8.61, 9.262, 9.164], [6.026, 6.009, 11.164], [10.156, 2.765, 11.693], [0.745, 8.906, 10.205], [4.459, 1.349, 6.647], [7.72, 1.768, 11.63], [0.972, 0.906, 5.37], [4.932, 7.768, 9.572], [0.024, 10.211, 5.948], [0.025, 5.153, 14.609], [4.045, 9.175, 6.417], [6.135, 2.353, 11.538], [6.815, 3.069, 7.426], [0.403, 8.743, 5.427], [2.076, 5.134, 7.787], [9.358, 0.05, 8.638], [3.682, 5.298, 8.009], [0.218, 3.483, 5.234], [10.279, 6.094, 5.544], [7.656, 1.917, 5.307], [4.589, 6.542, 10.57], [3.084, 1.029, 14.988], [8.292, 4.892, 11.367], [2.172, 1.943, 11.814], [0.621, 7.326, 6.167], [3.961, 5.39, 9.599], [5.821, 3.467, 12.653], [4.961, 9.353, 9.926], [6.4, 9.435, 10.77], [2.228, 7.192, 5.957], [2.351, 10.097, 14.802], [4.264, 2.882, 6.118], [7.805, 0.562, 6.172], [8.265, 0.832, 7.717], [9.049, 2.15, 10.717], [5.99, 2.874, 9.99], [7.122, 5.133, 8.952], [6.435, 10.212, 6.168], [4.238, 3.925, 7.375], [1.549, 5.003, 14.083], [4.31, 6.599, 7.255], [2.321, 6.412, 14.2], [3.308, 7.849, 6.965], [1.212, 3.204, 11.428], [1.022, 8.33, 8.806], [9.814, 0.909, 9.935], [7.058, 3.302, 5.855], [7.986, 8.863, 10.623], [3.734, 7.012, 11.811], [5.545, 3.432, 5.238], [0.199, 7.421, 7.752], [1.563, 3.749, 18.893], [9.732, 7.257, 20.066], [9.709, 1.972, 18.123], [4.22, 3.712, 22.241], [0.338, 3.715, 23.715], [8.623, 0.142, 18.131], [8.346, 3.656, 18.407], [5.635, 5.467, 21.758], [3.106, 5.462, 21.953], [2.78, 0.211, 23.763], [9.664, 0.215, 20.106], [6.884, 1.961, 23.341], [5.605, 5.426, 19.561], [8.357, 5.463, 21.953], [6.884, 8.961, 23.341], [6.887, 7.011, 19.819], [6.862, 3.59, 19.744], [1.598, 7.217, 19.042], [8.029, 7.211, 23.765], [5.589, 3.715, 23.713], [5.633, 1.965, 21.755], [6.018, 1.969, 16.496], [1.635, 8.96, 23.342], [4.48, 2.154, 17.878], [4.366, 3.749, 20.143], [1.634, 5.461, 23.343], [4.221, 7.213, 22.242], [2.344, 3.906, 15.011], [9.562, 5.306, 18.338], [1.634, 1.962, 23.341], [0.339, 0.215, 23.714], [7.618, 9.122, 18.923], [9.472, 3.712, 22.241], [9.471, 7.214, 22.241], [0.338, 7.217, 23.717], [0.384, 1.966, 21.757], [5.954, 8.556, 13.997], [4.804, 0.166, 20.163], [0.532, 5.474, 19.619], [8.345, 7.092, 18.316], [3.107, 8.961, 21.953], [9.422, 7.567, 14.119], [0.558, 1.951, 19.627], [8.03, 0.211, 23.764], [6.906, 1.285, 18.383], [0.6, 9.043, 19.63], [7.095, 5.36, 18.047], [2.779, 7.209, 23.765], [3.106, 1.964, 21.952], [9.738, 6.982, 16.53], [8.356, 8.963, 21.953], [4.047, 7.359, 13.792], [2.78, 3.711, 23.766], [2.08, 9.158, 16.125], [9.47, 0.213, 22.24], [4.317, 5.493, 17.805], [6.094, 9.026, 15.987], [9.765, 3.641, 20.179], [4.22, 0.213, 22.24], [5.588, 0.216, 23.714], [0.386, 5.467, 21.758], [8.357, 1.963, 21.951], [5.588, 7.216, 23.716], [5.768, 8.833, 19.664], [0.385, 8.966, 21.757], [5.239, 1.16, 12.145], [5.257, 5.789, 14.016], [6.885, 5.461, 23.342], [5.635, 8.965, 21.758], [4.403, 7.277, 19.979], [4.934, 3.412, 15.616], [8.03, 3.711, 23.765], [5.448, 2.037, 19.664], [1.924, 10.153, 11.842], [8.192, 10.044, 16.253], [4.99, 9.179, 17.79], [10.122, 9.209, 17.927], [0.893, 10.234, 14.045], [3.155, 3.709, 17.178], [3.292, 7.796, 17.598], [3.172, 9.295, 13.588], [7.988, 5.472, 15.039], [6.025, 0.511, 15.152], [7.107, 7.529, 16.732], [5.954, 5.634, 16.117], [6.739, 10.256, 12.978], [10.144, 9.001, 15.561], [1.629, 4.374, 12.517], [7.078, 5.149, 13.116], [4.53, 7.54, 15.852], [7.561, 3.153, 16.622], [1.651, 0.251, 19.424], [3.816, 2.622, 13.755]]}, "structure_after_r2SCAN": {"cell_angstrom": [10.5, 10.5, 29.0], "elements": "O Si Si O O Si Si O O Si O O Si O O O O O Si O O O O O O O O O Si O O Si O O O Si Si O O O Si O O O Si O O Si O O Si Si Si O Si O O O O Si O O Si Si Si O Si Si O O O O O O Hf O Hf Hf O O O O Hf Hf O Hf O O O O O O Hf Hf O O Hf Hf O O Hf O O Hf Hf O O O O Hf Hf O O Hf O O Hf O O O O O Hf O O Hf O Hf O Hf O O O O Hf O O O Hf O O O O Hf Dy O O O O Dy Dy O O O O Y Dy Dy O Dy O O O Y", "tags": "01110100000101101000111101010101000000001111011110100011100101011101100111221122212122111222121122112212222111121121112212121211122222121122112111111111111111111111", "positions_angstrom": [[0.079, 10.281, 7.586], [9.294, 6.114, 14.912], [7.482, 5.812, 10.347], [1.159, 3.653, 9.789], [1.404, 2.57, 7.382], [7.082, 3.481, 8.941], [5.028, 10.358, 6.95], [2.867, 2.865, 5.272], [10.083, 4.404, 7.606], [9.795, 4.608, 5.994], [2.537, 8.238, 8.354], [8.528, 2.97, 9.432], [1.362, 2.436, 5.76], [8.562, 9.452, 11.918], [3.641, 9.778, 10.616], [9.0, 10.304, 5.427], [8.143, 7.246, 10.293], [5.268, 10.115, 8.529], [1.043, 3.939, 8.182], [8.203, 4.44, 5.643], [8.604, 9.255, 9.13], [6.027, 6.03, 11.13], [10.129, 2.737, 11.688], [0.714, 8.871, 10.202], [4.459, 1.349, 6.647], [7.684, 1.737, 11.592], [0.972, 0.906, 5.37], [4.937, 7.733, 9.506], [0.024, 10.211, 5.948], [-0.076, 4.993, 14.476], [4.045, 9.175, 6.417], [6.07, 2.214, 11.436], [6.815, 3.069, 7.426], [0.403, 8.743, 5.427], [2.076, 5.134, 7.787], [9.358, 0.05, 8.638], [3.682, 5.298, 8.009], [0.218, 3.483, 5.234], [10.279, 6.094, 5.544], [7.656, 1.917, 5.307], [4.585, 6.525, 10.516], [2.975, 0.97, 14.865], [8.259, 4.842, 11.318], [2.142, 1.889, 11.734], [0.621, 7.326, 6.167], [3.981, 5.339, 9.585], [5.656, 3.334, 12.513], [4.962, 9.31, 9.898], [6.405, 9.344, 10.731], [2.228, 7.192, 5.957], [2.284, 10.013, 14.698], [4.264, 2.882, 6.118], [7.805, 0.562, 6.172], [8.265, 0.832, 7.717], [9.023, 2.126, 10.708], [5.966, 2.786, 9.91], [7.093, 5.11, 8.937], [6.435, 10.212, 6.168], [4.238, 3.925, 7.375], [1.466, 4.932, 14.006], [4.31, 6.599, 7.255], [2.187, 6.365, 14.122], [3.308, 7.849, 6.965], [1.18, 3.153, 11.382], [1.028, 8.288, 8.82], [9.817, 0.897, 9.936], [7.058, 3.302, 5.855], [8.002, 8.818, 10.587], [3.642, 6.975, 11.691], [5.545, 3.432, 5.238], [0.199, 7.421, 7.752], [1.428, 3.535, 18.675], [9.595, 7.038, 19.799], [9.6, 1.749, 17.877], [4.086, 3.493, 21.981], [0.204, 3.496, 23.456], [8.521, -0.069, 17.868], [8.242, 3.43, 18.163], [5.501, 5.248, 21.499], [2.972, 5.243, 21.693], [2.646, -0.008, 23.504], [9.525, 0.003, 19.846], [6.749, 1.742, 23.082], [5.491, 5.2, 19.327], [8.223, 5.243, 21.694], [6.75, 8.742, 23.082], [6.76, 6.793, 19.592], [6.734, 3.363, 19.49], [1.457, 7.011, 18.81], [7.895, 6.991, 23.506], [5.455, 3.496, 23.454], [5.499, 1.746, 21.496], [5.909, 1.812, 16.281], [1.501, 8.74, 23.083], [4.363, 1.948, 17.642], [4.232, 3.53, 19.876], [1.5, 5.242, 23.084], [4.087, 6.993, 21.983], [2.269, 3.843, 14.924], [9.46, 5.071, 18.057], [1.5, 1.742, 23.082], [0.204, -0.004, 23.455], [7.531, 8.898, 18.662], [9.338, 3.493, 21.982], [9.336, 6.994, 21.982], [0.204, 6.997, 23.458], [0.25, 1.747, 21.498], [5.863, 8.408, 13.829], [4.683, -0.054, 19.915], [0.398, 5.271, 19.368], [8.218, 6.848, 18.081], [2.973, 8.742, 21.694], [9.332, 7.377, 13.92], [0.432, 1.736, 19.386], [7.896, -0.008, 23.504], [6.787, 1.056, 18.13], [0.471, 8.848, 19.377], [6.973, 5.13, 17.816], [2.645, 6.99, 23.506], [2.972, 1.745, 21.693], [9.615, 6.84, 16.344], [8.222, 8.744, 21.694], [3.941, 7.271, 13.67], [2.646, 3.492, 23.507], [2.022, 9.042, 15.987], [9.336, -0.006, 21.981], [4.187, 5.313, 17.602], [6.006, 8.852, 15.825], [9.626, 3.425, 19.92], [4.085, -0.006, 21.981], [5.454, -0.003, 23.454], [0.251, 5.247, 21.499], [8.222, 1.744, 21.692], [5.454, 6.996, 23.457], [5.679, 8.624, 19.433], [0.251, 8.746, 21.498], [5.224, 0.986, 12.006], [5.104, 5.654, 13.826], [6.751, 5.242, 23.083], [5.501, 8.746, 21.499], [4.276, 7.093, 19.702], [4.856, 3.291, 15.437], [7.896, 3.492, 23.506], [5.328, 1.808, 19.412], [1.889, 10.109, 11.772], [8.097, 9.808, 15.976], [4.889, 9.001, 17.59], [10.07, 9.086, 17.645], [0.839, 10.13, 13.904], [3.035, 3.516, 17.039], [3.197, 7.608, 17.443], [3.129, 9.229, 13.49], [7.875, 5.308, 14.902], [5.915, 0.341, 14.985], [6.979, 7.324, 16.53], [5.784, 5.48, 15.932], [6.717, 10.151, 12.93], [10.071, 8.843, 15.335], [1.632, 4.311, 12.45], [6.948, 4.968, 13.009], [4.435, 7.367, 15.69], [7.506, 2.904, 16.373], [1.529, 0.043, 19.22], [3.685, 2.581, 13.619]]}, "notes_on_the_results": {"known_limit": "Where our DFT code holds a lanthanide's 4f shell in the core, it uses pslibrary's PAW files with an added f projector. That projector was set by agreement with VASP, so a repeat in VASP isn't wholly independent. "}, "run_times": ["melt and quench of 2 cells with the learned potential PET-MAD, 64 runs (164 atoms): 2,912 to 4,964 s each on 4 vCPUs (AMD EPYC, Intel Xeon).", "r²SCAN relaxation in our DFT code, 128 runs (164 atoms): 131 to 1,145 s each on 16 vCPUs (AMD EPYC, Intel Xeon).", "HSE06 single point in our DFT code, 4 runs (164 atoms): 548 to 1,209 s each on 16 vCPUs (AMD EPYC, Intel Xeon)."]}